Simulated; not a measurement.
{"formula": "ZrAl3", "space_group": "Pm-3m", "property": "surface energy and work function", "of": {"face": "(1 1 0)", "termination": "half a plane of Al, with ZrAl at 1.45 Å beneath it as cut"}, "method": {"name": "r²SCAN on a slab", "program": "dft", "known_error": "In our r²SCAN tests, work functions were 0.2 eV too low on average and up to 0.7 (37 faces of 16 crystals), and five elements' mean surface energies within 21% of measurement; compounds' are untested."}, "notes": ["The surface stress is rough: in our test on one face of a metal, it went from 0.8 to 1.9 N/m with the mesh and the thickness.", "The cut leaves half of one plane on each side, and a face that ends in a whole plane can have very different values.", "The cut breaks 25.4 Al–Al (2.89 Å) and 25.4 Zr–Al (2.89 Å) bonds per nm², for the two new faces together.", "The slab is bare and stoichiometric. A learned potential (PET-OMat) chose its cut and starting positions, from which r²SCAN relaxed it. A reconstruction may have been missed, and no other thickness was tried.", "The remaining notes are on the crystal's structure and ground state.", "A real form can lie above another if it is made at high pressure or temperature. DFT can also misrank two forms, as r²SCAN puts rutile above anatase, and hcp Co above bcc."], "values": {"surface_energy_J_per_m2": 1.53, "work_function_eV": 4.2, "tensile_surface_stress_averaged_over_directions_N_per_m": 1.2, "outer_atoms_move_out_from_slab_middle_A": {"Al": -0.09}}, "measured": ["Measured on ZrAl3 (phase not stated): work function 3.31 eV (1400 K, approximate)."], "structure": {"cell": {"a": 4.086}, "sites": [["Zr", "1a", 0, 0, 0], ["Al", "3c", 0, 0.5, 0.5]], "relaxed_in": "r²SCAN", "starting_structure": "a calculated one from the Materials Project", "slab": {"atoms": 40, "thickness_A": 14.4, "surface_cell": {"a": 5.78, "b": 8.17, "gamma": 90.0}}}, "ground_state": {"method": "r²SCAN", "program": "dft", "energy_above_hull_meV_per_atom": 24, "magnetic_order": "none"}, "notes_on_the_results": {"notes": ["Another cut of this face gives 1.58 J/m², as the mean of its two sides.", "Another cut of this face gives 1.45 J/m².", "The remaining notes are on the crystal's structure and ground state.", "The crystal lies 24 meV per atom above another structure of this formula, a measured one (COD 2100751) in space group I4/mmm."]}, "run_times": {"this_property": ["The learned potential PET-OMat, first guess at the structure, which DFT may not use (4 atoms): 9 s on 4 vCPUs (AMD EPYC).", "The learned potential PET-OMat, screening and relaxations of candidate slabs, 3 runs (at most 112 atoms): from 21 s (1 face) to 76 s (8 faces) on 16 vCPUs, summing to 2.1 min.", "r²SCAN relaxation in a fixed cell (28 atoms, 49 k-points, cell with vacuum, 5 steps): 10 s on 16 vCPUs (AMD EPYC).", "r²SCAN single point (28 atoms, 100 k-points, cell with vacuum): 6 s on 16 vCPUs (AMD EPYC).", "r²SCAN single point (4 atoms, 2,800 k-points): 21 s on 4 vCPUs (Intel Xeon 6975P-C).", "r²SCAN relaxation in a fixed cell, 4 runs (cell with vacuum): from 14 s (16 atoms, 81 k-points, 5 steps) to 45 s (40 atoms, 35 k-points, 4 steps) on 16 vCPUs, summing to 1.7 min.", "r²SCAN single point, 4 runs: from 10 s (4 atoms, 3,136 k-points) to 32 s (8 atoms, 1,610 k-points) on 4 vCPUs (AMD EPYC), summing to 91 s.", "r²SCAN single point, 3 runs (cell with vacuum): from 14 s (20 atoms, 140 k-points) to 43 s (40 atoms, 70 k-points) on 16 vCPUs (AMD EPYC), summing to 86 s.", "Together these used 96 vCPU-minutes.", "These runs were for 5 cuts of its faces together."]}}